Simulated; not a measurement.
{"material": "Cu(111) on Ta₂B(101) (CuAl₂ structure)", "family": "metal films on borides", "design": {"metal": "Cu(111)", "substrate": "Ta2B(101)"}, "interface": "Cu(111) on Ta₂B(101) (CuAl₂ structure)", "metal_structure": "fcc", "model": "A clean film on a clean face, at 0 K. It is strained to a common cell with at least six of its atoms to a layer, and never to a smaller one or a multiple of that, even where the two lattices match, so it usually meets the face at many different sites. The work of adhesion is the work to part them, or twice the metal's surface energy if that is less. The contact angle follows from it by the Young–Dupré equation.", "method": "r²SCAN+rVV10 with PAW at 450 eV, in the DFT code. The learned potential PET-MAD searched for the face's reconstruction and the film's placing, and DFT relaxed the lowest that it found, with the ceramic's lower half held and the film's outer layers rigid. There is no dipole correction. Each material's crystal and surface energy, and an insulator's band edges, were calculated once beforehand, and aren't among this design's timed runs.", "check_against_measurements": {"summary": "The work of adhesion was compared with published wetting, mostly read at second hand (Samsonov 1973, Passerone 2006 and 2007, and others). Nearly all is of liquid drops, whose works were divided by 0.78, the median ratio of the liquids' measured tensions to the calculated surface energies. On 18 pairs, changes were 1.21 J/m² off, against 1.36 for predicting none. All 18 were calculated to wet fully, though 13 were measured at over 90°, perhaps on oxidised faces. Each value is then twice the metal's surface energy, whatever the substrate. With one disputed pair, Cu on TiB₂, the method is no better than predicting no change. The height is unchecked. Those pairs are all on TiB₂, ZrB₂ and HfB₂, so the other borides are unchecked, as are films of Sb, Bi and compounds.", "properties": {"work of adhesion": {"bar": "missed, with an error in a change of 1.21 J/m² where at most 0.45 was allowed, and 55% of signs right where 80% were needed", "least_change_taken_as_resolved": "1.3 J/m²"}}}, "caution": "Some of these results are doubtful; see the notes after them.", "work_of_adhesion_J_per_m2": 3.71, "work_to_part_J_per_m2": 4.04, "work_to_part_before_sides_relax_J_per_m2": 4.92, "work_to_part_by_PET_MAD_J_per_m2": 3.42, "given_back_as_sides_relax_J_per_m2": {"film": 0.79, "ceramic": 0.09}, "contact_angle_degrees": 0, "metal_surface_energy_J_per_m2": 1.85, "ceramic_surface_energy_mean_of_both_faces_J_per_m2": 3.65, "first_layer_above_highest_ceramic_atom_angstrom": 1.79, "first_layer_to_nearest_ceramic_atom": {"Cu–Ta": {"least_angstrom": 2.45, "mean_angstrom": 2.63, "film_atoms": 8, "film_atoms_near_the_least": 8, "near_means_within_angstrom": 0.35}, "Cu–B": {"least_angstrom": 2.13, "mean_angstrom": 2.93, "film_atoms": 8, "film_atoms_near_the_least": 3, "near_means_within_angstrom": 0.35}}, "in_the_top_angstrom_of_a_cell_of_the_bare_face": "2 Ta and 1 B", "area_angstrom2": 43.6, "film_principal_strains": [0.0518, -0.057], "angle_as_laid_between_film_shortest_in_plane_bond_and_face_shortest_repeat_degrees": 0.0, "k_mesh": [6, 3, 1], "crystals": ["Ta₂B is indexed in I4/mcm, with a = 5.775 Å, c = 4.853 Å, as DFT relaxed it. It started from the Crystallography Open Database's entry 1511330, which PET-MAD relaxed first."], "structure_relaxed_by_PET_MAD": {"cell_angstrom": [[4.75, 0.0, 0.0], [2.271, 9.171, 0.0], [0.0, 0.0, 29.051]], "elements": ["Ta", "Ta", "B", "B", "Ta", "Ta", "Ta", "Ta", "B", "B", "Ta", "Ta", "Ta", "Ta", "B", "B", "Ta", "Ta", "Ta", "Ta", "B", "B", "Ta", "Ta", "Ta", "Ta", "B", "B", "Ta", "Ta", "Ta", "Ta", "B", "B", "Ta", "Ta", "Cu", "Cu", "Cu", "Cu", "Cu", "Cu", "Cu", "Cu", "Cu", "Cu", "Cu", "Cu", "Cu", "Cu", "Cu", "Cu", "Cu", "Cu", "Cu", "Cu", "Cu", "Cu", "Cu", "Cu", "Cu", "Cu", "Cu", "Cu", "Cu", "Cu", "Cu", "Cu"], "positions_angstrom": [[2.738, 3.954, 5.5], [6.249, 8.539, 5.5], [5.045, 3.438, 5.976], [3.806, 8.023, 5.976], [1.56, 1.172, 6.018], [5.071, 5.758, 6.018], [3.934, 1.755, 7.234], [2.695, 6.34, 7.234], [4.07, 4.171, 7.446], [2.831, 8.757, 7.446], [1.626, 3.683, 7.908], [5.137, 8.269, 7.908], [1.497, 1.217, 9.08], [5.008, 5.802, 9.08], [3.834, 0.708, 9.565], [2.595, 5.293, 9.565], [3.889, 3.084, 9.727], [2.649, 7.669, 9.727], [1.482, 3.632, 11.003], [4.998, 8.215, 11.026], [2.815, 1.44, 11.099], [1.574, 6.036, 11.105], [0.378, 0.966, 11.644], [3.886, 5.567, 11.634], [3.72, 3.088, 12.779], [2.502, 7.687, 12.831], [1.277, 2.604, 13.331], [4.813, 7.198, 13.358], [2.65, 0.458, 13.462], [1.403, 5.037, 13.43], [0.256, 1.035, 14.886], [3.753, 5.57, 14.747], [5.027, 3.367, 14.679], [3.822, 7.946, 14.851], [2.623, 2.869, 15.268], [6.183, 7.329, 15.316], [5.309, 4.332, 16.551], [2.937, 4.49, 17.367], [6.24, 6.448, 17.635], [3.904, 6.973, 17.034], [2.426, 8.96, 17.349], [4.841, 9.418, 16.249], [1.508, 2.114, 17.471], [3.927, 2.092, 17.428], [5.213, 3.084, 19.42], [2.853, 2.998, 19.439], [1.797, 5.211, 19.562], [4.191, 5.423, 19.248], [2.848, 7.576, 19.407], [5.214, 7.701, 19.39], [3.979, 9.844, 19.392], [6.366, 9.917, 19.48], [0.561, 1.59, 21.495], [2.936, 1.59, 21.495], [1.722, 3.883, 21.495], [4.098, 3.883, 21.495], [2.884, 6.175, 21.495], [5.259, 6.175, 21.495], [4.046, 8.468, 21.495], [6.421, 8.468, 21.495], [5.276, 4.647, 23.551], [2.901, 4.647, 23.551], [6.438, 6.94, 23.551], [4.063, 6.94, 23.551], [2.85, 9.232, 23.551], [5.225, 9.232, 23.551], [1.74, 2.354, 23.551], [4.115, 2.354, 23.551]]}, "structure_relaxed_by_DFT": {"cell_angstrom": [[4.75, 0.0, 0.0], [2.271, 9.171, 0.0], [0.0, 0.0, 29.051]], "elements": ["Ta", "Ta", "B", "B", "Ta", "Ta", "Ta", "Ta", "B", "B", "Ta", "Ta", "Ta", "Ta", "B", "B", "Ta", "Ta", "Ta", "Ta", "B", "B", "Ta", "Ta", "Ta", "Ta", "B", "B", "Ta", "Ta", "Ta", "Ta", "B", "B", "Ta", "Ta", "Cu", "Cu", "Cu", "Cu", "Cu", "Cu", "Cu", "Cu", "Cu", "Cu", "Cu", "Cu", "Cu", "Cu", "Cu", "Cu", "Cu", "Cu", "Cu", "Cu", "Cu", "Cu", "Cu", "Cu", "Cu", "Cu", "Cu", "Cu", "Cu", "Cu", "Cu", "Cu"], "positions_angstrom": [[2.738, 3.954, 5.5], [6.249, 8.539, 5.5], [5.045, 3.438, 5.976], [3.806, 8.023, 5.976], [1.56, 1.172, 6.018], [5.071, 5.758, 6.018], [3.934, 1.755, 7.234], [2.695, 6.34, 7.234], [4.07, 4.171, 7.446], [2.831, 8.757, 7.446], [1.626, 3.683, 7.908], [5.137, 8.269, 7.908], [1.497, 1.217, 9.08], [5.008, 5.802, 9.08], [3.834, 0.708, 9.565], [2.595, 5.293, 9.565], [3.889, 3.084, 9.727], [2.649, 7.669, 9.727], [1.484, 3.644, 10.987], [4.999, 8.222, 10.998], [2.786, 1.458, 11.116], [1.548, 6.056, 11.126], [0.352, 0.956, 11.62], [3.865, 5.553, 11.619], [3.751, 3.076, 12.765], [2.536, 7.682, 12.813], [1.29, 2.573, 13.286], [4.832, 7.177, 13.306], [2.668, 0.422, 13.427], [1.412, 5.006, 13.415], [0.264, 0.998, 14.808], [3.772, 5.556, 14.696], [5.029, 3.339, 14.673], [3.837, 7.935, 14.821], [2.624, 2.837, 15.221], [6.202, 7.296, 15.268], [5.373, 4.373, 16.501], [2.99, 4.517, 17.265], [6.237, 6.465, 17.575], [3.908, 6.963, 16.958], [2.456, 8.966, 17.26], [4.848, 9.394, 16.201], [1.561, 2.103, 17.402], [3.988, 2.104, 17.314], [5.222, 3.085, 19.316], [2.867, 3.006, 19.331], [1.8, 5.203, 19.455], [4.192, 5.426, 19.189], [2.832, 7.586, 19.313], [5.198, 7.713, 19.302], [3.957, 9.854, 19.321], [6.348, 9.926, 19.362], [0.557, 1.596, 21.379], [2.932, 1.596, 21.379], [1.719, 3.889, 21.379], [4.094, 3.889, 21.379], [2.88, 6.181, 21.379], [5.256, 6.181, 21.379], [4.042, 8.474, 21.379], [6.417, 8.474, 21.379], [5.273, 4.653, 23.435], [2.898, 4.653, 23.435], [6.434, 6.946, 23.435], [4.059, 6.946, 23.435], [2.846, 9.238, 23.435], [5.221, 9.238, 23.435], [1.736, 2.36, 23.435], [4.111, 2.36, 23.435]]}, "work_of_adhesion_is_capped": "The calculated work to part is larger than the metal's own work of cohesion, so the work of adhesion is the latter. The work to part is the interface's, and a margin of under about 0.1 J/m² doesn't settle which would break first.", "notes_on_the_results": {"warnings": ["The first layer has been pulled out of shape. For 1 of its 8 Cu, the nearest atom of the film's other layers is 3.28 Å away, against 2.49 Å as it was laid. Parting the film just behind that layer wasn't calculated."]}, "run_times": ["search of a film's placings with PET-MAD (68 atoms): 86 s on 16 vCPUs (AMD EPYC).", "r²SCAN+rVV10 relaxation of a slab, 5 runs (32 to 68 atoms): 37 to 381 s each on 16 vCPUs (AMD EPYC)."]}